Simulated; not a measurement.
{"formula": "Ca6IrZn", "space_group": "Amm2", "property": "Mössbauer parameters", "of": {"nucleus": "193Ir"}, "method": {"name": "r²SCAN", "program": "dft", "known_error": "These runs use the DFT code's usual PAW data, as the ground state did."}, "notes": ["The hyperfine field rests on the calculated magnetic order, leaves out its orbital and dipolar parts, which can be as large, and isn't given as a value. It has hardly been tested at this nucleus, and may be several times off.", "Spin–orbit coupling is left out, which can move the gradients at and beside Ir. In our tests it moved some heavy elements' by next to nothing, and Bi's in Bi₂Se₃ by over half.", "The gradients are those of the magnetic state, whose order, uneven filling of the orbitals or slight distortion can give a site a gradient or an asymmetry that the structure's symmetry forbids."], "caution": "The crystal's structure or ground state is in some doubt; see the notes after the results.", "structure": {"cell": {"a": 9.519, "b": 4.141, "c": 12.856}, "sites": [["Ca", "2a", 0, 0, 0], ["Ca", "2b", 0.5, 0, 0.1526], ["Ca", "4c", 0.1726, 0, 0.737], ["Ca", "4c", 0.3005, 0, 0.4382], ["Ir", "2a", 0, 0, 0.3448], ["Zn", "2b", 0.5, 0, 0.833]], "relaxed_in": "r²SCAN", "starting_structure": "a calculated one from the Open Quantum Materials Database"}, "values": {"sites": {"Ir": {"isomer_shift_mm_per_s": 2.15, "quadrupole_splitting_mm_per_s": 0.69, "Vzz_1e21_V_per_m2": 4.39, "asymmetry": 0.41, "Vzz_axis": "along b", "contact_hyperfine_field_T": null}}}, "ground_state": {"method": "r²SCAN", "program": "dft", "energy_above_hull_meV_per_atom": 22, "magnetic_order": "ferromagnetic", "kind_of_order_is_decided_in_this_method": false}, "notes_on_the_results": {"notes": ["The parameters are for atoms at rest. Velocities are for the γ ray of 73 keV. The splitting has the sign of eQVzz, for the ground level's tabulated quadrupole moment Q of +751 mb (Stone, IAEA, INDC(NDS)-0833, 2021).", "At Ir the calculation gives a contact hyperfine field of +2.6 T, counted as positive along the crystal's net spin moment.", "By Löwdin's projections in the DFT code, Ir's d orbitals hold 8.43 electrons, and dxy + dx²−y² − (dxz + dyz)/2 − dz² is −0.01, with z along the axis of Vzz. These counts move charge from anions to cations, so they compare only between sites with like neighbours, and to about 0.03 electron. A positive imbalance makes Vzz more positive, but uneven p orbitals, which aren't counted, often outweigh it.", "The isomer shift is against Ir metal, from the density at the nucleus by a straight line that is fitted to the measured shifts of 7 sites. So few sites make the known error itself unsure, and five of them are complex ions, which we calculated in salts of our own choice.", "The remaining notes are on the crystal's structure and ground state.", "DFT often gives a metal weak moments that the real one lacks, so this one's may not be real."]}, "run_times": {"this_property": ["r²SCAN single point with electric field gradients (8 atoms, 1,600 k-points, spin-polarised): 9.0 min on 16 vCPUs (Intel Xeon).", "r²SCAN single point with electric field gradients on a coarser k-mesh as a check (8 atoms, 750 k-points, spin-polarised): 8.8 min on 4 vCPUs (Intel Xeon).", "r²SCAN single point (8 atoms, 400 k-points, spin-polarised): 1.9 min on 16 vCPUs (AMD EPYC).", "Together these used 3.5 vCPU-hours."]}}